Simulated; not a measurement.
{"formula": "Na2PbPuCl8", "space_group": "P2/m", "property": "relaxed structure and formation energy", "method": {"name": "r²SCAN+rVV10", "program": "dft", "known_error": "On compounds of Pa to Cm in our tests, with or without rVV10, it missed over 50 measured formation enthalpies by 0.07 to 0.08 eV per atom and 147 volumes by 2.2% on average."}, "notes": ["A learned potential took the relaxation's first steps, and DFT finished it. No distortion of lower symmetry was looked for, except any that an order of spins or orbitals brings, so the crystal may be unstable against one.", "The values with spin–orbit coupling rest on a further run, with no atom moved and the spins started along c. All the others leave it out. With Pa to Cm we haven't tested the coupling's effect on the formation energy against measurement, and it can differ much between functionals and between programs.", "The hull is built from a list of measured and predicted phases of these elements, in the same method. Most of those were relaxed by a learned potential and then loosely by DFT, which in a few left the potential's cell as it was.", "In our tests the cohesive energies of Th to Cm missed by up to 1 eV per atom.", "Without spin–orbit coupling, which lowers free atoms of Tl, Pb, Bi and Po, the cohesive energy is too high.", "The density takes Pu's mass number as 244.", "A label such as Cl1 counts that element's sites, in the structure's order.", "The formation energy is relative to bcc Na, fcc Pb, distorted δ-Pu (not its usual form, antiferromagnetic in r²SCAN+rVV10, unlike the real metal) and Cl₂ molecules.", "Our list of phases has no other structure of this formula, so none was compared.", "A partly filled 5f shell has several states in r²SCAN, and a calculation can end in one that is up to 0.1 eV per atom above the lowest, with another gap and another ranking of the magnetic orders.", "The moments on plutonium are the spins alone, without the orbital moment, which opposes the spin and is usually as large or larger. The real moments on plutonium, and their order, may be quite different, or they may vanish.", "Plutonium has no stable isotope, so this crystal is radioactive.", "r²SCAN+rVV10 can choose the wrong magnetic order, or give one to a crystal that really has none."], "caution": "Some of these results are doubtful; see the notes after them.", "values": {"formation_energy_eV_per_atom": -1.927, "energy_above_hull_meV_per_atom": 51, "cohesive_energy_eV_per_atom": 3.56, "band_gap_eV": 0.3, "gap_is_direct": false, "least_direct_gap_eV": 0.35, "density_g_per_cm3": 3.83, "volume_Å3_per_atom": 28.22, "magnetic_order": "ferromagnetic", "kind_of_order_is_decided_in_this_method": false, "net_moment_μB_per_formula_unit": 4.0, "formation_energy_with_spin_orbit_eV_per_atom": -1.909, "band_gap_with_spin_orbit_eV": 0.36, "dimensions_of_bonding": 3, "is_polar": false, "nearest_neighbours_Å": {"Pu–Cl": 2.6, "Na–Cl": 2.68, "Pb–Cl": 2.76}, "neighbours": {"Na": "6 Cl (2 at 2.68, 2 at 2.82 and 2 at 2.87 Å) [NaCl₆ octahedron, angles 81 to 99°]", "Pb": "6 Cl (2 at 2.76 and 4 at 2.96 Å) [PbCl₆ octahedron, angles 76 to 104°]", "Pu": "6 Cl (2 at 2.60 and 4 at 2.61 Å) [PuCl₆ octahedron]", "Cl1": "2 Na at 2.68 Å and 1 Pb at 2.76 Å", "Cl2": "1 Pu at 2.60 Å and 2 Na at 2.87 Å", "Cl3": "1 Pu at 2.61 Å, 1 Na at 2.82 Å and 1 Pb at 2.96 Å"}, "lowest_mixture_of_other_formulas": [{"formula": "PuCl4", "space_group": "C2/c", "share_of_atoms": 0.417, "formation_energy_eV_per_atom": -2.151, "structure_is_by_analogy": true}, {"formula": "NaCl", "space_group": "Fm-3m", "share_of_atoms": 0.333, "formation_energy_eV_per_atom": -2.147, "structure_is_from": "the Materials Project"}, {"formula": "PbCl2", "space_group": "Pnma", "share_of_atoms": 0.25, "formation_energy_eV_per_atom": -1.464, "structure_is_from": "the Materials Project"}], "energy_above_that_mixture_meV_per_atom": 51}, "structure": {"cell": {"a": 6.312, "b": 8.443, "c": 6.357, "beta": 91.87}, "sites": [["Na", "2i", 0, 0.2418, 0], ["Pb", "1g", 0.5, 0, 0.5], ["Pu", "1h", 0.5, 0.5, 0.5], ["Cl", "2m", 0.2395, 0, 0.143], ["Cl", "2n", 0.2468, 0.5, 0.17], ["Cl", "4o", 0.261, 0.2769, 0.6507]], "relaxed_in": "r²SCAN+rVV10", "before_relaxation": {"source": "a calculated one from the Alexandria database", "space_group": "P2/m", "cell": {"a": 6.511, "b": 8.612, "c": 6.647, "beta": 92.73}, "sites": [["Na", "2i", 0, 0.2398, 0], ["Pb", "1g", 0.5, 0, 0.5], ["Pu", "1h", 0.5, 0.5, 0.5], ["Cl", "2m", 0.2115, 0, 0.1769], ["Cl", "2n", 0.2315, 0.5, 0.1979], ["Cl", "4o", 0.2942, 0.2783, 0.6703]]}}, "notes_on_the_results": {"notes": ["Another state ties with parallel spins, which are shown by convention.", "The lowest orders that were compared lie within 1 meV per magnetic atom of each other, so in this method the crystal would order only below about 10 K, if at all, unless other pairs of spins couple more strongly.", "Through its 6 Cl, Na shares edges with 2 Na, and corners with 4 Pb and 4 Pu. Through its 6 Cl, Pb shares edges with 2 Pu, and corners with 8 Na. Through its 6 Cl, Pu shares edges with 2 Pb, and corners with 8 Na.", "The magnetic order is undecided, since the lowest states are too close to rank with confidence.", "The band gap is indirect, from the zone-boundary point k = (0, 0.5, 0.5) to the zone-boundary point k = (0.5, 0, 0). Both edges of the gap belong to the majority spin. The least direct gap within one spin lies at the zone-boundary point k = (0, 0.5, 0.5). r²SCAN puts the filled 5f levels of plutonium too high and the empty ones too low, so the real gap may be much wider than r²SCAN's, as it was by 1.5 to 2 eV in our tests of three dioxides. Here k is in the reciprocal axes of the conventional cell.", "Spin–orbit coupling changes the gap by at most a third, and on average narrows the direct gaps by under a third of the least one, so the bands are taken not to be inverted by it.", "A run with spin–orbit coupling can settle in several states, so it was started both afresh and from the saved density of a run without the coupling. The start from the density gives the values with the coupling, since it ended 16 meV per Pu atom below the fresh start, which had a gap of 0.50 eV. These starts can't rule out a still lower state. Each run that read the density was on the DFT code, and its time includes a repeat of the run that saved it."]}, "run_times": {"relaxation_and_ground_state": ["The learned potential PET-OMat, first guess at the structure, which DFT may not use (12 atoms): 8 s on 4 vCPUs (AMD EPYC).", "r²SCAN+rVV10 single point, 3 runs (12 atoms, spin-polarised): from 26 s (32 k-points, light settings) to 2.8 min (36 k-points) on 4 vCPUs, summing to 3.6 min.", "r²SCAN+rVV10 single point, 11 runs (spin-polarised): from 29 s (24 atoms, 16 k-points, light settings) to 1.8 min (24 atoms, 60 k-points) on 16 vCPUs (Intel Xeon), summing to 10 min.", "r²SCAN+rVV10 relaxation (12 atoms, 60 k-points, spin-polarised, 14 steps): 7.2 min on 16 vCPUs (Intel Xeon).", "r²SCAN+rVV10 single point with band energies, 3 runs (12 atoms, spin-polarised): from 28 s (36 k-points, bands at 16 k-points) to 1.7 min (120 k-points, bands at 147 k-points) on 16 vCPUs (Intel Xeon), summing to 3.1 min.", "r²SCAN+rVV10+SOC single point with band energies, 2 runs (12 atoms, 36 k-points): 1.7 min (bands at 16 k-points) and 11 min (with a search for the band edges over many further k-points) on 16 vCPUs.", "r²SCAN+rVV10+SOC single point with band energies, 2 runs (12 atoms, 36 k-points): 6.1 min (bands at 16 k-points) and 41 min (with a search for the band edges over many further k-points) on 4 vCPUs (Intel Xeon).", "Together these used 12 vCPU-hours."]}}